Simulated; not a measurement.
{"formula": "Na2ZnTi3O8", "space_group": "R3m", "property": "orbital make-up of the electronic states", "method": {"name": "r²SCAN, with Löwdin's projections of the states", "program": "our DFT code", "known_error": "In our tests on 61 crystals, our DFT code and VASP agreed within 0.05 eV on a centre and 1 point on a share nine times in ten, but another choice of orbitals often changes a share by 10 to 60% of itself, and typically moves a centre by 0.1 eV, or by 0.3 for an early metal's d and 0.7 for a metal's p."}, "notes": ["Our DFT code projects the states on free atoms' orbitals, made orthogonal by Löwdin's method, and our own script averages over energy, so counts and shares are approximate.", "A shell's centre is the mean energy of the middle 80% of its filled states, over all its element's atoms, and its marks are the means around their 10% and 90% points. Its count includes its share of the bonds, so a formally empty shell has one too.", "What a shell has below the lowest energy that is counted, as in the 2s bands of N, O and F, is left out, so its count can be short.", "In our tests against measurement (in arXiv:1505.05245 and arXiv:2007.11150), r²SCAN put the d states of Zn and Cd 1.6 to 3.2 eV too high.", "Energies are from the valence-band top, and states are counted down to −12 eV, or −17 for Zn 3d. A shell may have gaps between its marks, so its centre is a mean and needn't be a level. Weight in a distant band can pull a mark far out, and the centre too.", "The shares of the highest filled and the lowest empty state are means over any states that are degenerate with them. Those within 0.3 eV can differ, since a flatter band nearby can outweigh that state.", "The rest of the states lies in shells that aren't named, such as most elements' outer s, or in no orbital, as between the atoms. Most metals' empty p shells aren't projected on, so their neighbours' counts and shares take in part of that weight.", "The remaining notes are on the crystal's structure and ground state.", "The gap in r²SCAN is typically 20 to 30% too narrow, by our tests."], "structure": {"cell": {"a": 5.987, "c": 16.641}, "sites": [["Na", "3a", 0, 0, 0], ["Na", "3a", 0, 0, 0.3649], ["Zn", "3a", 0, 0, 0.5708], ["Ti", "9b", 0.1685, 0.8315, 0.8308], ["O", "3a", 0, 0, 0.2295], ["O", "3a", 0, 0, 0.7729], ["O", "9b", 0.1522, 0.8478, 0.107], ["O", "9b", 0.1808, 0.8192, 0.5651]], "relaxed_in": "r²SCAN", "starting_structure": "a calculated one from the Alexandria database"}, "values": {"filled_shells": {"Zn 3d": {"electrons_per_atom": 9.9, "centre_eV": -4.51, "lower_mark_eV": -5.2, "upper_mark_eV": -2.0}, "Ti 3d": {"electrons_per_atom": 1.9, "centre_eV": -3.08, "lower_mark_eV": -4.4, "upper_mark_eV": -1.4}, "O 2p": {"electrons_per_atom": 5.0, "centre_eV": -2.19, "lower_mark_eV": -4.2, "upper_mark_eV": -0.5}}, "shares_within_0.3_eV_of_the_valence_band_top_percent": {"O 2p": 89, "Zn 3d": 8, "Ti 3d": 2, "the rest": 2}, "shares_within_0.3_eV_of_the_conduction_band_bottom_percent": {"Ti 3d": 84, "O 2p": 13, "the rest": 3}, "shares_of_the_highest_filled_state_percent": {"O 2p": 87, "Zn 3d": 11, "the rest": 2}, "shares_of_the_lowest_empty_state_percent": {"Ti 3d": 87, "O 2p": 10, "the rest": 3}}, "ground_state": {"method": "r²SCAN", "program": "our DFT code", "energy_above_hull_meV_per_atom": 56, "magnetic_order": "none"}, "run_times": {"this_property": ["Our DFT code, r²SCAN single point with density of states (14 atoms, 5×5×5 k-mesh, 11×11×11 k-mesh for the density of states): 18 s on 16 vCPUs (AMD EPYC)."]}}